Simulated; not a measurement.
{"formula": "LaGdS2", "space_group": "R-3m", "property": "electric field gradients and quadrupole couplings", "method": {"name": "r²SCAN", "program": "dft", "known_error": "In our tests on 74 crystals, none a known magnet or with a U, 83 quadrupole couplings lay typically 10% from the measured ones, but small ones can be far off, and in four salts with nearly degenerate d orbitals Fe's Mössbauer splittings were mostly 1.6 to 3 times too large."}, "notes": ["The gradients are for atoms at rest. Vzz is the tensor's principal value of largest size. A coupling is the size of eQVzz/h, for the isotope's tabulated quadrupole moment Q (Stone, IAEA, INDC(NDS)-0833, 2021).", "Spin–orbit coupling is left out, which can move the gradients at and beside Gd. In our tests it moved some heavy elements' by next to nothing, and Bi's in Bi₂Se₃ by over half.", "The gradient at Gd is less sure than the known error says: in our tests on three metals, Gd's was 0.4 to 1.6 times the measured one.", "The gradients are those of the magnetic state, whose order, uneven filling of the orbitals or slight distortion can give a site a gradient or an asymmetry that the structure's symmetry forbids. Where it makes a site's atoms differ, the largest is given. An NQR line leaves out the hyperfine field of that order, which would split it.", "The remaining notes are on the crystal's structure and ground state.", "r²SCAN can choose the wrong magnetic order in a metal."], "caution": "Some of these results are doubtful; see the notes after them.", "structure": {"cell": {"a": 4.043, "c": 20.035}, "sites": [["La", "3a", 0, 0, 0], ["Gd", "3b", 0, 0, 0.5], ["S", "6c", 0, 0, 0.2442]], "relaxed_in": "r²SCAN", "starting_structure": "a guess, made by putting other elements into another crystal's structure, and relaxing or resizing it with learned potentials"}, "values": {"sites": {"La": {"Vzz_1e21_V_per_m2": -2.22, "asymmetry": 0.01, "Vzz_axis": "along c", "isotope": "139La", "quadrupole_coupling_size_MHz": 11.0, "highest_NQR_line_MHz": 2.37}, "Gd": {"Vzz_1e21_V_per_m2": 1.21, "asymmetry": 0.23, "isotope": "155Gd", "quadrupole_coupling_size_MHz": 37.2, "highest_NQR_line_MHz": 18.8}, "S": {"Vzz_1e21_V_per_m2": -0.09, "asymmetry": 0.26, "isotope": "33S", "quadrupole_coupling_size_MHz": 0.154, "highest_NQR_line_MHz": 0.078}}}, "ground_state": {"method": "r²SCAN", "program": "dft", "energy_above_hull_meV_per_atom": 6, "magnetic_order": "antiferromagnetic"}, "notes_on_the_results": {"notes": ["At Gd and S, a coarser mesh of k-points may change the gradient by up to a quarter, or by 0.04 × 10²¹ V/m² where it is small."]}, "run_times": {"this_property": ["r²SCAN single point with electric field gradients, 2 runs (8 atoms, spin-polarised): 44 s (960 k-points) and 76 s (2,000 k-points) on 16 vCPUs (Intel Xeon)."]}}